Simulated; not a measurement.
{"formula": "C3H3IO2", "space_group": "Cmce", "property": "refractive index and optical absorption", "method": {"name": "r²SCAN+rVV10 by independent particles, moved to HSE06's gap, without excitons, local fields, phonons or spin–orbit coupling", "program": "dft", "known_error": "In our tests on three crystals of molecules or rare-gas atoms the refractive index was 6 to 9% too high, partly because their relaxed cells are denser than the measured ones."}, "notes": ["Local fields, which are strong in a molecule or a molecular ion, would lower the index most along its bonds, and can halve the birefringence, though they hardly changed a carbonate's. If p, d or f levels of I form a band edge, spin–orbit coupling mixes them, which can brighten a weak or forbidden transition, though not one that parity forbids, and can shrink the spread between polarisations.", "The onsets rest on HSE06's gap, which is too narrow in such crystals, and leave out excitons, which lower a real edge and so take back much of that error, or reverse it. In our two tests, that gap lay 0.3 and 0.4 eV above the measured edge of absorption.", "Coordinates of k are in the reciprocal axes of the conventional cell.", "The remaining notes are on the crystal's structure and ground state.", "In a crystal of molecules, the gap in r²SCAN+rVV10 was typically 35 to 45% narrower than by G₀W₀ in our tests.", "With spin–orbit coupling a gap in r²SCAN+rVV10 is usually too narrow, so it needn't be nearer the real one than the gap without."], "caution": "Some of these results are doubtful; see the notes after them.", "structure": {"cell": {"a": 6.166, "b": 5.569, "c": 27.361}, "sites": [["C", "8f", 0, 0.0671, 0.1267], ["C", "8f", 0, 0.1152, 0.5651], ["C", "8f", 0, 0.1994, 0.616], ["H", "8f", 0, 0.0744, 0.9005], ["H", "8f", 0, 0.0596, 0.6436], ["H", "8f", 0, 0.2091, 0.4979], ["O", "8f", 0, 0.1023, 0.444], ["O", "8f", 0, 0.2168, 0.0316], ["I", "8f", 0, 0.0647, 0.8023]], "relaxed_in": "r²SCAN+rVV10", "starting_structure": "a measured one from the Crystallography Open Database"}, "values": {"refractive_index_at_long_wavelengths": 1.88, "electronic_permittivity": 3.52, "refractive_index_at_589_nm": 1.95, "refractive_index_at_589_nm_by_polarisation": {"along a": 1.64, "along b": 2.09, "along c": 2.08}, "birefringence_at_long_wavelengths": 0.38, "birefringence_at_589_nm": 0.443, "abbe_number": 15, "onset_of_direct_absorption_at_1_per_μm_eV": 3.62, "onset_above_band_gap_eV": 0.02, "onset_of_direct_absorption_at_10_per_μm_eV": 3.78, "direct_absorption_at_589_nm_per_μm": 0, "efficiency_of_an_ideal_solar_cell_0.5_μm_thick_by_direct_absorption_percent": 0.8}, "ground_state": {"method": "r²SCAN+rVV10", "program": "dft", "energy_above_hull_meV_per_atom": 246, "magnetic_order": "none"}, "notes_on_the_results": {"notes": ["Every transition is moved up by 0.74 eV, which makes the least direct gap 3.62 eV, as in HSE06. That is also its band gap, to within 0.02 eV.", "The transition across r²SCAN+rVV10's least direct gap, at a point near k = (0.08, 0, 0), is weak: its Kane energy 2|p|²/m is 0.79 eV, as a mean over polarisations (0.00 along a, 0.00 along b and 2.4 along c). That is summed over the 2 transitions within about 0.03 eV of the lowest. The first transition at that point whose mean Kane energy is 1 eV or more lies 0.13 eV higher.", "Some polarisation reaches 1 per μm at 3.62 eV, and at 3.81 eV all of them do, a spread of 0.19 eV. By axis, it is first reached at 3.81 eV along a, 3.66 eV along b and 3.62 eV along c.", "Up to 11 eV, the mean ε₂, smoothed by 0.1 eV, has 5 peaks, of which the lowest in energy and the most prominent are 3.4 at 4.3 eV, 4.6 at 6.4 eV, 4.4 at 8.8 eV and 3.9 at 9.6 eV.", "Spin–orbit coupling, which is left out, narrows the least direct gap by 0.22 eV, and may move the onsets by as much.", "The remaining notes are on the crystal's structure and ground state.", "Its volume ends 7% smaller than in the measured structure from which it began. The calculation leaves out thermal and zero-point expansion."]}, "run_times": {"this_property": ["HSE06 single point with band energies (36 atoms, 36 k-points, bands at 5 k-points): 29 s on 32 vCPUs (Intel Xeon).", "r²SCAN+rVV10 single point with independent-particle optics (36 atoms, 49 k-points, 191 bands, k·p interpolation between the k-points): 50 s on 16 vCPUs (Intel Xeon).", "r²SCAN+rVV10 single point with independent-particle optics (36 atoms, 49 k-points, 1 k-point for the optics, 55 empty bands): 25 s on 16 vCPUs (Intel Xeon).", "Together these used 35 vCPU-minutes."]}}